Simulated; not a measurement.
{"material": "amorphous Zr₆₆La₃₄ oxide", "family": "optical oxide films and glasses", "design": {"base": "Zr", "second": "La", "second_percent": 34, "third": null, "third_percent": 0, "fourth": null, "fourth_percent": 0}, "nominal_atomic_percent": {"La": 12.01, "O": 64.66, "Zr": 23.32}, "method": "One cell of this glass, which learned potentials quenched from the melt and DFT then relaxed. One cell's values scatter about the glass's. Springs kept the hot anions from pairing. So fast a quench leaves more disorder than a real glass has, and the composition may really crystallise or unmix. VASP then calculated the cells in r²SCAN+rVV10 at one k-point, without spin. A cell counts as relaxed if no force is over 0.15 eV/Å. A learned potential proposes how the ions follow a strain or a field, and directions in which it slides are pinned. That can leave one cell's modulus a fifth too high. The moduli are Voigt's averages, an upper bound. Neighbours are counted within 1.32 times the cation's usual distance to its three nearest anions, and their means are over the cations. The mean bond length averages each kind of bond's median. The formation energy is from the elements' crystals and molecules, whose runs had their own cutoff and k-meshes, with no correction. The electrons' responses are plain r²SCAN's. The spectrum is of independent electrons on a finer mesh, with the empty bands raised by HSE06's shift. Tauc's line is fitted where α is 30,000 to 200,000 per cm, and no gap is given where it ends well below the cells' lowest transitions. The index is at 633 nm, from ε∞ in a finite field, with that spectrum's dispersion.", "check_against_measurements": {"summary": "Against measurements on dense films and bulk glasses of oxides and oxynitrides, this method's mean error, and its root-mean-square error in a change, were: density 1% low and 5% (45 cases); Young's modulus 18% low and 21% (29 cases); index 1% high and 3% (34 cases); dielectric constant κ 3% low and 37% (76 cases); Tauc gap 13% low and 23% (31 cases, and 1 with no value). Over amorphous materials of all sorts, they were 1% high and 2% for 50 bond lengths, and 1% high and 13% for 53 coordination numbers. No formation energy or thermal conductivity was compared.", "properties": {"density": {"bar": "met", "least_change_taken_as_resolved": "12%"}, "Young's modulus": {"bar": "missed, with an error in a change of 21% (23% among films), against a bar of 11% and 64% for predicting no change", "least_change_taken_as_resolved": "26%"}, "refractive index": {"bar": "missed, with an error in a change of 4.1% among films, against a bar of 3.5% and 19% for predicting no change", "least_change_taken_as_resolved": "7%"}, "dielectric constant κ": {"bar": "missed, with an error in a change of 37% (45% among films), against a bar of 15% and 90% for predicting no change", "least_change_taken_as_resolved": "57%"}, "Tauc gap": {"bar": "missed, with an error in a change of 23%, against a bar of 9% and 39% for predicting no change", "least_change_taken_as_resolved": "26%"}, "mean bond length": {"bar": "missed, with an error in a change of 2.7% among films, against a bar of 2% and 22% for predicting no change", "least_change_taken_as_resolved": "4%"}, "mean coordination number": {"bar": "missed, with an error in a change of 13% (15% among films), against a bar of 10% and 69% for predicting no change", "least_change_taken_as_resolved": "17%"}}}, "known_limit": "In the comparison with measurements, five of nine films with much La or Zr had a calculated κ of 1.6 to 1.8 times the measured one, though two of LaLuO₃ had a third too little. So a rise in κ that comes from adding either may not be real.", "atoms_in_the_cell": {"La": 12, "O": 64, "Zr": 23}, "density_g_per_cm3": 5.677, "youngs_modulus_gpa": 105.464, "mean_coordination": 6.714, "mean_bond_length_angstrom": 2.254, "formation_energy_ev_per_atom": -3.698, "static_dielectric_constant": 22.6, "refractive_index": 2.117, "tauc_gap_ev": 5.188, "bulk_modulus_gpa": 112.194, "shear_modulus_gpa": 39.255, "electronic_dielectric_constant": 4.338, "hse06_gap_between_levels_at_gamma_ev": 5.063, "failures": [], "structure_from_the_learned_potential": {"cubic_cell_side_angstrom": 11.216, "positions_angstrom": {"La": [[5.875, 8.331, 1.876], [7.18, 4.857, 0.472], [5.779, 10.139, 9.358], [0.81, 6.911, 3.768], [6.681, 4.396, 7.236], [7.7, 0.756, 6.779], [2.782, 9.727, 3.171], [2.624, 0.089, 10.861], [1.414, 4.386, 10.638], [10.188, 4.016, 7.009], [6.371, 8.593, 5.916], [7.598, 2.713, 3.588]], "O": [[5.703, 3.295, 10.687], [3.26, 2.527, 7.016], [4.587, 7.957, 10.249], [0.491, 0.072, 9.401], [5.89, 3.525, 2.225], [2.814, 6.315, 9.35], [6.598, 5.838, 9.507], [11.209, 2.561, 8.733], [3.698, 9.091, 1.214], [7.544, 7.636, 3.972], [8.641, 5.758, 7.726], [6.163, 1.596, 5.115], [3.551, 7.923, 7.287], [7.95, 0.045, 9.495], [5.57, 6.06, 1.575], [2.54, 2.355, 9.663], [7.451, 9.869, 2.505], [10.021, 9.239, 11.124], [5.749, 2.028, 7.733], [8.346, 9.793, 5.584], [6.955, 9.324, 11.191], [0.433, 5.229, 8.384], [1.181, 8.043, 1.606], [3.591, 10.627, 5.276], [4.19, 4.744, 4.59], [9.987, 7.579, 5.342], [8.854, 6.57, 10.938], [9.748, 0.97, 11.17], [6.582, 8.15, 8.301], [2.073, 9.273, 10.029], [0.54, 7.29, 10.257], [3.084, 6.582, 3.259], [3.258, 0.018, 8.058], [7.111, 1.093, 1.274], [2.866, 5.727, 0.707], [3.961, 0.708, 2.009], [9.931, 0.038, 7.323], [4.789, 8.303, 4.228], [0.805, 8.639, 7.544], [11.184, 5.402, 1.265], [1.171, 0.018, 6.531], [5.749, 10.643, 6.934], [0.805, 2.632, 6.176], [5.453, 6.382, 6.515], [10.732, 10.181, 4.657], [0.477, 1.644, 3.559], [0.778, 2.753, 1.165], [3.292, 1.995, 4.452], [10.621, 5.025, 4.384], [9.87, 7.615, 2.682], [1.755, 3.99, 3.429], [4.586, 4.578, 8.431], [9.557, 2.48, 2.315], [9.723, 10.657, 2.195], [9.264, 1.903, 5.295], [2.1, 5.71, 6.089], [8.652, 4.905, 2.529], [7.859, 4.579, 5.217], [3.465, 3.198, 1.35], [9.561, 8.586, 8.371], [4.767, 0.882, 10.462], [8.62, 2.603, 8.109], [2.102, 8.373, 5.075], [1.484, 0.181, 1.708]], "Zr": [[5.313, 1.916, 1.022], [8.205, 7.108, 9.067], [2.593, 9.734, 6.765], [3.81, 6.785, 5.21], [9.001, 9.267, 3.605], [9.731, 1.151, 9.152], [10.989, 0.937, 5.272], [10.176, 9.218, 6.484], [10.525, 7.357, 0.724], [4.528, 1.041, 6.108], [0.052, 9.263, 9.55], [4.848, 6.689, 8.714], [1.583, 6.686, 7.875], [10.808, 1.001, 1.654], [8.218, 10.727, 0.597], [8.744, 6.031, 4.171], [4.016, 4.992, 2.303], [4.526, 2.696, 9.144], [2.575, 3.699, 5.322], [1.586, 1.546, 7.917], [2.403, 1.993, 2.581], [10.868, 3.962, 2.608], [2.686, 7.684, 0.017]]}}, "structure_relaxed_by_dft": {"cubic_cell_side_angstrom": 11.189, "positions_angstrom": {"La": [[5.858, 8.304, 1.885], [7.177, 4.847, 0.453], [5.748, 10.107, 9.329], [0.827, 6.871, 3.738], [6.672, 4.389, 7.227], [7.671, 0.757, 6.761], [2.784, 9.718, 3.183], [2.622, 0.075, 10.846], [1.432, 4.342, 10.625], [10.158, 4.027, 6.995], [6.372, 8.575, 5.901], [7.569, 2.709, 3.576]], "O": [[5.729, 3.27, 10.645], [3.239, 2.539, 7.009], [4.583, 7.938, 10.228], [0.481, 0.079, 9.392], [5.84, 3.522, 2.233], [2.81, 6.278, 9.348], [6.598, 5.815, 9.458], [11.177, 2.567, 8.736], [3.683, 9.08, 1.208], [7.522, 7.621, 3.94], [8.629, 5.783, 7.685], [6.141, 1.578, 5.079], [3.526, 7.887, 7.285], [7.918, 0.049, 9.435], [5.57, 6.045, 1.564], [2.535, 2.338, 9.65], [7.431, 9.863, 2.5], [9.979, 9.21, 11.091], [5.731, 2.035, 7.683], [8.339, 9.791, 5.571], [6.963, 9.264, 11.149], [0.423, 5.202, 8.386], [1.175, 8.001, 1.584], [3.581, 10.601, 5.274], [4.169, 4.731, 4.604], [9.949, 7.578, 5.306], [8.833, 6.536, 10.912], [9.691, 0.982, 11.146], [6.561, 8.132, 8.27], [2.074, 9.25, 9.992], [0.532, 7.279, 10.198], [3.1, 6.573, 3.253], [3.257, 0.028, 8.054], [7.1, 1.103, 1.3], [2.866, 5.716, 0.72], [3.961, 0.707, 2.025], [9.93, 0.081, 7.286], [4.776, 8.295, 4.238], [0.805, 8.622, 7.535], [11.159, 5.371, 1.243], [1.168, 0.008, 6.513], [5.723, 10.609, 6.912], [0.791, 2.625, 6.172], [5.438, 6.368, 6.506], [10.715, 10.176, 4.623], [0.471, 1.666, 3.545], [0.767, 2.731, 1.152], [3.273, 1.993, 4.444], [10.598, 5.001, 4.386], [9.848, 7.586, 2.663], [1.766, 3.995, 3.403], [4.574, 4.561, 8.438], [9.535, 2.441, 2.325], [9.72, 10.589, 2.168], [9.22, 1.912, 5.269], [2.078, 5.694, 6.088], [8.655, 4.874, 2.511], [7.833, 4.57, 5.198], [3.445, 3.18, 1.303], [9.538, 8.588, 8.332], [4.764, 0.867, 10.441], [8.582, 2.628, 8.104], [2.083, 8.35, 5.072], [1.489, 0.168, 1.734]], "Zr": [[5.304, 1.908, 1.024], [8.192, 7.116, 9.048], [2.595, 9.707, 6.772], [3.795, 6.768, 5.21], [8.997, 9.24, 3.595], [9.686, 1.165, 9.135], [10.952, 0.956, 5.266], [10.187, 9.211, 6.455], [10.505, 7.322, 0.714], [4.501, 1.057, 6.071], [0.04, 9.247, 9.525], [4.833, 6.661, 8.692], [1.566, 6.668, 7.894], [10.781, 0.982, 1.642], [8.192, 10.691, 0.609], [8.729, 6.018, 4.149], [4.015, 4.968, 2.294], [4.519, 2.672, 9.12], [2.551, 3.702, 5.33], [1.562, 1.538, 7.915], [2.399, 1.991, 2.572], [10.84, 3.934, 2.604], [2.692, 7.666, 0.018]]}}, "run_times": ["melt and quench on the learned potential PET-MAD-S 1.6 (with VASP's single points, to correct its pressure), 6 runs (99 to 102 atoms): 5,118 to 9,696 s each on 4 vCPUs (AMD EPYC).", "r²SCAN+rVV10 relaxation in VASP, 6 runs (99 to 102 atoms): 401 to 1,332 s each on 16 vCPUs (AMD EPYC, Intel Xeon).", "r²SCAN response to a field in VASP, 4 runs (99 to 102 atoms): 1,624 to 4,077 s each on 16 vCPUs (AMD EPYC, Intel Xeon).", "r²SCAN+rVV10 force constants in VASP, 4 runs (99 to 102 atoms): 831 to 1,264 s each on 16 vCPUs (AMD EPYC).", "r²SCAN+rVV10 elastic constants in VASP, 6 runs (99 to 102 atoms): 1,234 to 2,206 s each on 16 vCPUs (AMD EPYC, Intel Xeon).", "HSE06 levels in VASP, 4 runs (99 to 102 atoms): 348 to 581 s each on 16 vCPUs (AMD EPYC).", "r²SCAN optical spectrum in VASP, 4 runs (99 to 102 atoms): 794 to 1,352 s each on 16 vCPUs (AMD EPYC, Intel Xeon)."]}